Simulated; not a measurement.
{"formula": "La12CuIn3", "space_group": "P4/mmm", "property": "magnetic ground state among collinear orders", "method": {"name": "r²SCAN", "program": "dft", "known_error": "On metals with no moment on V to Ni or in an f shell in our tests, it told rightly whether a magnet has a net moment or is an antiferromagnet in 4 of 7, gave moments to 7 of 18 that have no magnetic order, and made weak magnets' moments several times too large. Its competing phases and elements may have used any of our builds. Put on one zero, their energies agreed within 0.13 meV per atom in nine of ten, but about one magnetic run in fifty ended in another state."}, "notes": ["The moments are spins alone, and a site's is that within a sphere whose radius is about 0.4 of its atom's shortest bond.", "A label such as La1 counts that element's sites, in the structure's order.", "The polarisation is averaged over about 0.1 eV."], "caution": "Some of these results are doubtful; see the notes after them.", "values": {"magnetic_order": "ferrimagnetic", "kind_of_order_is_decided_in_this_method": false, "net_moment_μB_per_formula_unit": 0.54, "magnetisation_T": 0.012, "site_moments_μB": {"La1": 0.17, "La2": 0.2, "La3": -0.12, "La5": 0.05}, "spin_polarisation_at_fermi_level_percent": 1, "list_of_orders": [{"order": "spins opposed in all of the La1–La2 pairs at 9.92 Å", "energy_meV_per_magnetic_atom": -0.3}, {"order": "parallel spins on La1 and La2 with La3 opposed", "energy_meV_per_magnetic_atom": 0}, {"order": "another order (0.2 μB on only half of the La)", "energy_meV_per_magnetic_atom": 0.1}, {"order": "parallel spins (0.2 μB on only half of the La)", "energy_meV_per_magnetic_atom": 0.1}]}, "structure": {"cell": {"a": 5.074, "c": 19.832}, "sites": [["La", "1a", 0, 0, 0], ["La", "1b", 0, 0, 0.5], ["La", "2g", 0, 0, 0.2407], ["La", "4i", 0, 0.5, 0.1161], ["La", "4i", 0, 0.5, 0.372], ["Cu", "1c", 0.5, 0.5, 0], ["In", "1d", 0.5, 0.5, 0.5], ["In", "2h", 0.5, 0.5, 0.2435]], "relaxed_in": "r²SCAN", "starting_structure": "a calculated one from the Alexandria database"}, "ground_state": {"method": "r²SCAN", "program": "dft", "energy_above_hull_meV_per_atom": 63}, "notes_on_the_results": {"notes": ["By their coarse meshes of k-points, the list's energies can be several meV off.", "The magnetic order is undecided, since the lowest states are too close to rank with confidence. One of them has opposed spins and no net moment, and the values are for another. Spins are opposed in all of the La1–La3 pairs at 4.77 Å and in none of the La1–La1 pairs at 5.07 Å. DFT often gives a metal weak moments that the real one lacks, so this one's may not be real.", "This is the lowest state found from 12 collinear starts. The list's distances and energies, per magnetic atom, are from rougher runs with fewer k-points, on the structure relaxed from parallel spins. With the two compared states relaxed and with the full k-points, none of them lies lower. The list leaves out the state without moments, which lies at +3.3. The atoms that count as magnetic here are 1/3 of the La."]}}